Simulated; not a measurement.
{"formula": "Ta4GaC3", "space_group": "P6_3/mmc", "property": "phonon-limited electrical resistivity", "method": {"name": "Harmonic phonons and their coupling to the electrons by linear response in r²SCAN, without spin–orbit coupling, and then the Boltzmann equation, whose result our own script scales to the converged plasma energy", "program": "dft", "known_error": "In our tests it gave 0.35 to 1.6 times the measured resistivities of 37 compounds, and typically 0.85 times."}, "notes": ["The mesh of phonons stands for a supercell 13 Å wide. The electrons' smearing of 0.4 eV, with which the phonons were calculated, can hide a weak charge-density wave. For the sums over the Fermi surface, the phonons and their coupling were interpolated onto a much denser mesh.", "The resistivity that is given without an axis is the inverse of the conductivity's mean over directions, the mean free path is a mean too, and the plasma energy a root mean square.", "Spin–orbit coupling is left out, which may matter with Ta.", "In our tests on 20 superconductors, λ in r²SCAN was typically 1.5 times the value inferred from experiment."], "caution": "Some of these results are doubtful; see the notes after them.", "values": {"resistivity_300K_microohm_cm": 33, "resistivity_by_axis_300K_microohm_cm": {"a": 30, "c": 43}, "resistivity_rise_300K_percent_per_K": 0.41, "resistivity_77K_microohm_cm": 4.6, "resistivity_of_8nm_wire_along_best_of_three_axes_300K_microohm_cm": 47, "current_weighted_mean_free_path_300K_nm": 5.5, "drude_lifetime_300K_fs": 9.2, "electronic_thermal_conductivity_by_wiedemann_franz_300K_W_per_m_K": 22, "plasma_energy_eV": 4.0, "plasma_energy_by_axis_eV": {"a": 4.2, "c": 3.5}, "root_mean_square_fermi_speed_1e6_m_per_s": 0.52, "states_of_both_spins_at_fermi_level_per_eV_per_atom": 0.28, "electron_phonon_coupling_lambda": 0.48, "transport_electron_phonon_coupling": 0.5, "phonon_energy_below_which_half_of_the_transport_coupling_lies_meV": 18, "phonon_energy_below_which_half_of_the_resistivity_at_77K_lies_meV": 16}, "structure": {"cell": {"a": 3.137, "c": 23.811}, "sites": [["Ta", "4e", 0, 0, 0.159], ["Ta", "4f", "1/3", "2/3", 0.0561], ["Ga", "2c", "1/3", "2/3", 0.25], ["C", "2a", 0, 0, 0], ["C", "4f", "1/3", "2/3", 0.6092]], "relaxed_in": "r²SCAN", "starting_structure": "a calculated one, made by putting other elements into a structure from the Materials Project or the Crystallography Open Database and relaxing it with the learned potential PET-OMat"}, "ground_state": {"method": "r²SCAN", "program": "dft", "energy_above_hull_meV_per_atom": 0, "magnetic_order": "none"}, "notes_on_the_results": {"notes": ["In μΩ cm, the resistivity is 1207 times the transport coupling, λ_tr, over the square of the plasma energy in eV, times 0.86 for how fully 300 K excites the phonons, and times 1.02 for the rest: the current favours the states that scatter least, and the bands change within kT of the Fermi level. The rise with temperature and the value at 77 K are by Ziman's formula, which at 77 K lay 10 to 80% above the full Boltzmann equation in our tests.", "The wire is a square one along a, the best of three directions at right angles, whose walls scatter every electron diffusely. Wires in other directions may differ: in our two tests on cubic metals, they gave up to 7% more in NiAl, and about twice as much in ReO₃.", "The mean free path isn't scaled to the converged plasma energy, and its convergence with the mesh for the Fermi surface wasn't checked. With an eighth of the points on the mesh for the Fermi surface, the resistivity comes out within 1%, and the wire's differs by under 1%. The full mesh's density of states is within 3% of the converged one. The phonons' own mesh wasn't refined. At q = (0, 0, 0.5) and q = (0.5, 0, 0.5) in the reciprocal axes of the cell that is given, where a distortion would double the primitive cell, the phonons are merely interpolated, so an instability there could be missed."]}, "run_times": {"this_property": ["r²SCAN single point, 2 runs (16 atoms): 6 s (64 k-points) and 15 s (768 k-points) on 4 vCPUs.", "r²SCAN relaxation (16 atoms, 288 k-points, 3 steps): 21 s on 4 vCPUs (Intel Xeon 6975P-C).", "r²SCAN DFPT electron–phonon coupling with its ground state, Boltzmann resistivity and Eliashberg equations (16 atoms, 432 k-points, 16-point q-mesh, 8,192-point fine k- and q-mesh): 72 min on 60 vCPUs (AMD EPYC).", "Together these used 73 vCPU-hours."]}}